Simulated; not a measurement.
{"title": "InCl(g) → InCl*, on AlAs(001)-c(4×4)β", "sort": "adsorption of a growth species", "process": "epitaxy on AlAs from the vapour, or its doping, pretreatment or contamination", "equation": "InCl(g) → InCl*", "surface": "AlAs(001)-c(4×4)β: blocks of three As dimers on a whole layer of As. It is clean. In the equation, * marks a group on the surface.", "molecules": ["indium monochloride"], "series": [{"series": "adsorption of a growth species, as the reaction changes (crystal: AlAs; face: (001)-c(4×4)β; cover: none)", "what_changes": "the reaction", "here": "InCl(g) → InCl*"}, {"series": "adsorption of a growth species, as the crystal changes (reaction: InCl(g) → InCl*; face: (001)-c(4×4)β; cover: none)", "what_changes": "the crystal", "here": "AlAs"}, {"series": "adsorption of a growth species, as the face changes (reaction: InCl(g) → InCl*; crystal: AlAs; cover: none)", "what_changes": "the face", "here": "(001)-c(4×4)β"}], "method": {"slab": "The slab has 8 atomic layers, and was built at the bulk's r²SCAN+rVV10 lattice constants. Its lowest two layers are held, as is the underside's ending of H on three dangling bonds in four. The top's reconstruction and cover were chosen, and weren't tested against others. For this record DFT relaxed all but the 28 held atoms of the slab's 74 (Al₂₄As₃₈H₁₂), in a periodic cell of 11.33 by 11.33 Å at 90° (1.28 nm²) that is 27.5 Å high. Any DFT that went into making the slab beforehand, as for its lattice constants, was done in our DFT code, another plane-wave PAW code.", "dft": "Plane-wave PAW DFT in VASP 6.6.1, with a cutoff of 500 eV, a 2×2 mesh of k-points shifted from Γ by 0.5 and 0.5 of a step, Gaussian smearing of 0.02 eV and a dipole correction. Each gas is one molecule in a box, at the same cutoff. The PAW datasets are VASP's Al, As_d, Cl_h, H_GW and In_d, whose projectors are applied in real space on slabs. Structures were converged on r²SCAN+rVV10's own forces, to 0.03 eV/Å unless a doubt says otherwise, by our optimiser, in which a learned potential only chooses the next point. Each energy is then a single point from a fresh start, with its total moment held at a whole number. Where a closed shell on a slab had orbitals that polarise easily, or a narrow gap, a start with opposed moments was tried too, and a triplet if that won, if the gap was narrow or, in r²SCAN+rVV10, if one atom had filled and empty levels close together. A molecule with a small gap was tried at other total moments. Other methods began from r²SCAN+rVV10's moments, and on a slab kept an open shell's total. The lowest state is given, and that search can miss a lower one. The values in HSE06-D3(BJ), rev-vdW-DF2 and RPBE are such single points on r²SCAN+rVV10's structures, and not those methods' own minima or saddles. RPBE has no dispersion term, so can put a state that dispersion binds, as it does a large adsorbed molecule, far too high. Short launches in RPBE start each run, seed its spins, and print the charges of r²SCAN+rVV10's orbitals, which they then hold still. Their energies and forces, of which VASP can warn, aren't used.", "search": "Where a state's sites or forms were searched, that was done with the potential PET-MAD (PET-MAD-S 1.6, learned from r²SCAN without spin), with D3(BJ) added. DFT relaxed the lowest few, and its lowest is given, passing over any that were seen to have split or swapped atoms. A lower form may exist."}, "known_errors": ["This sort of step hasn't been checked against measurements. Where 17 of our saddles' energies from the gas were set against experiments, mostly for small molecules on silicon and metals, r²SCAN+rVV10 was off by 0.38 eV on average (70% of their mean size), and too low in 16. On the same structures the error was 0.30 eV (55%) in rev-vdW-DF2, 0.28 eV (51%) in RPBE. These checks, and any counts of repeated searches, are from calculations in our DFT code, another code. On our DFT code's structures for 81 cases, VASP's barriers and energies differed from that code's by a mean 0.016 eV in r²SCAN+rVV10 (1.4% of their mean size), by 0.009 eV or less in HSE06-D3(BJ) and RPBE (under 1%), and by 0.031 eV in rev-vdW-DF2 (3%). In the 38 quickest of 64 cases that were repeated whole, r²SCAN+rVV10's values differed by a median 0.013 eV (1%). But three of those searches ended with another path or site, and had values up to fourfold, or 1.5 eV, apart.", "In our DFT code, a finer k-mesh moved barriers and reaction energies by under 0.01 eV on average (under 1%), and by 0.17 eV at most.", "Energies are electronic ones, extrapolated to no smearing, with no zero-point, thermal or entropy terms and no spin–orbit coupling. They hold for this slab and coverage, and the slab's size wasn't varied for this case."], "doubts": ["Some of these results are doubtful; see the notes after them."], "values": [{"quantity": "adsorption energy", "definition": "The energy with the molecule in the lowest place that was found, less that of the surface and the molecule apart, so it's negative where it binds. No path from the gas was calculated.", "eV": {"r²SCAN+rVV10": -1.04, "HSE06-D3(BJ)": -1.26, "rev-vdW-DF2": -0.64, "RPBE": -0.04}, "agreement": "The slab's 3 methods with dispersion agree on the sign, and span 0.62 eV, or 60% of r²SCAN+rVV10's value. RPBE, without dispersion, has the same sign as r²SCAN+rVV10."}], "notes": ["HSE06-D3(BJ)'s exact exchange is on VASP's coarser grid (PRECFOCK = Fast). "], "states": {"about": "All of these are r²SCAN+rVV10's, unless a key names another method. An atom's number is its place in the cell, and a bonded neighbour is any atom within about 1.3 times the sum of the covalent radii, which at a saddle can be a mere contact. A slab's gap and edges are those of the whole thin slab at its k-points, surface states and underside included, so they aren't the material's own. Those points omit Γ, so they can overstate even the slab's gap, and serve only to compare states. Where a molecule has no bound empty level, its LUMO is a state of its box. The dipole is the whole cell's, and is positive where its positive end is on top. Bader's charges are left out where their basins were doubtful, and on a slab with covalent bonds between like atoms, where their signs can mislead. Hirshfeld's are on another scale, and are usually several times smaller. ", "each": [{"state": "the surface", "formula": "Al₂₄As₃₈H₁₂", "forms_relaxed_by_dft": 1, "gap_eV": {"r²SCAN+rVV10": 1.17, "HSE06-D3(BJ)": 1.63}, "band_edges_from_the_vacuum_eV": {"r²SCAN+rVV10": {"highest_filled": -5.33, "lowest_empty": -4.16}, "HSE06-D3(BJ)": {"highest_filled": -5.55, "lowest_empty": -3.92}}, "dipole_e_Å": -0.37}, {"state": "InCl in the gas", "formula": "InCl", "bonded_neighbours_Å": {"In1": "Cl2 2.42", "Cl2": "In1 2.42"}, "hirshfeld_charges_e": {"In1": 0.35, "Cl2": -0.35}, "homo_lumo_gap_eV": {"r²SCAN+rVV10": 4.28, "HSE06-D3(BJ)": 4.71}}, {"state": "InCl on the surface", "formula": "Al₂₄InAs₃₈H₁₂Cl", "forms_relaxed_by_dft": 8, "bonded_neighbours_Å": {"In75": "Cl76 2.36, As8 2.75, As13 2.75, As6 2.79", "Cl76": "In75 2.36"}, "hirshfeld_charges_e": {"In75": 0.28, "Cl76": -0.28}, "gap_eV": {"r²SCAN+rVV10": 0.57, "HSE06-D3(BJ)": 0.93}, "band_edges_from_the_vacuum_eV": {"r²SCAN+rVV10": {"highest_filled": -5.23, "lowest_empty": -4.66}, "HSE06-D3(BJ)": {"highest_filled": -5.4, "lowest_empty": -4.47}}, "dipole_e_Å": -0.79, "positions_Å": "As6 8.72 8.73 16.83; As8 9.89 12.94 15.48; As13 12.94 9.89 15.48; In75 10.70 10.70 16.85; Cl76 11.26 11.26 19.07"}]}, "notes_on_the_results": {"doubts": ["With the molecule on it, the slab's own As4–As6 parted, so the adsorption energy includes that opening."]}, "run_times": ["relaxations with the learned potential PET-MAD and D3(BJ) (76 atoms): 159 s on 8 vCPUs (Intel Xeon).", "r²SCAN+rVV10 relaxation in VASP, with the learned potential PET-MAD choosing the steps, 9 runs (74 to 76 atoms): 983 to 5,015 s each on 32 vCPUs (AMD EPYC, Intel Xeon).", "r²SCAN+rVV10 single point in VASP, after a rough start in RPBE, 9 runs (74 to 76 atoms): 1,286 to 3,020 s each on 32 vCPUs (AMD EPYC, Intel Xeon).", "rev-vdW-DF2 single point in VASP, after a rough start in RPBE, 2 runs (74 to 76 atoms): 713 to 1,021 s each on 32 vCPUs (AMD EPYC).", "RPBE single point in VASP, after a rough start in RPBE, 2 runs (74 to 76 atoms): 454 to 687 s each on 32 vCPUs (AMD EPYC).", "HSE06-D3(BJ) single point in VASP, after a rough start in RPBE, 2 runs (74 to 76 atoms): 9,418 to 9,896 s each on 32 vCPUs (AMD EPYC, Intel Xeon).", "r²SCAN+rVV10 relaxation of a molecule in VASP, with the learned potential PET-MAD choosing the steps (2 atoms): 108 s on 8 vCPUs (AMD EPYC).", "r²SCAN+rVV10 single point of a molecule in VASP, after a rough start in RPBE (2 atoms): 108 s on 8 vCPUs (Intel Xeon).", "rev-vdW-DF2 single point of a molecule in VASP, after a rough start in RPBE (2 atoms): 122 s on 8 vCPUs (AMD EPYC).", "RPBE single point of a molecule in VASP, after a rough start in RPBE (2 atoms): 47 s on 8 vCPUs (AMD EPYC).", "HSE06-D3(BJ) single point of a molecule in VASP, after a rough start in RPBE (2 atoms): 26 s on 8 vCPUs (AMD EPYC)."]}